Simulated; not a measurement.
{"formula": "Ca2Mg3Sn4", "space_group": "Cmce", "property": "orbital make-up of the electronic states", "method": {"name": "r²SCAN, with Löwdin's projections of the states", "program": "our DFT code", "known_error": "In our tests on 61 crystals, our DFT code and VASP agreed within 0.05 eV on a centre and 1 point on a share nine times in ten, but another choice of orbitals often changes a share by 10 to 60% of itself, and typically moves a centre by 0.1 eV, or by 0.3 for an early metal's d and 0.7 for a metal's p."}, "notes": ["Our DFT code projects the states on free atoms' orbitals, made orthogonal by Löwdin's method, and our own script averages over energy, so counts and shares are approximate.", "A shell's centre is the mean energy of the middle 80% of its filled states, over all its element's atoms, and its marks are the means around their 10% and 90% points. Its count includes its share of the bonds, so a formally empty shell has one too.", "Energies are from the Fermi level, and states are counted down to −17 eV. A shell may have gaps between its marks, so its centre is a mean and needn't be a level. Weight in a distant band can pull a mark far out, and the centre too.", "Densities of states are of both spins, and are converged to about 5%, except beside narrow peaks and in dips. Those at the Fermi level are averaged over about 0.1 eV, so beside a steep edge they take in its tail.", "The rest of the states lies in shells that aren't named, such as most elements' outer s, or in no orbital, as between the atoms. Most metals' empty p shells aren't projected on, so their neighbours' counts and shares take in part of that weight.", "The empty d shell of Ca is projected on for the shares, and not for the counts.", "The d shell of Ca is wide enough to take in part of the neighbours' states, so its weight at the Fermi level can be too high.", "These states are calculated without spin–orbit coupling, which would split Sn 5p."], "structure": {"cell": {"a": 6.393, "b": 17.043, "c": 8.684}, "sites": [["Ca", "8f", 0, 0.1105, 0.4127], ["Mg", "4a", 0, 0, 0], ["Mg", "8e", 0.25, 0.2821, 0.25], ["Sn", "8e", 0.25, 0.451, 0.25], ["Sn", "8f", 0, 0.1838, 0.0403]], "relaxed_in": "r²SCAN", "starting_structure": "a calculated one from the Alexandria database"}, "values": {"filled_shells": {"Sn 5s": {"electrons_per_atom": 1.7, "centre_eV": -7.1, "lower_mark_eV": -8.9, "upper_mark_eV": -2.9}, "Sn 5p": {"electrons_per_atom": 3.6, "centre_eV": -2.09, "lower_mark_eV": -4.8, "upper_mark_eV": -0.4}}, "states_at_the_fermi_level_per_eV_per_atom": 0.57, "mean_states_per_eV_per_atom_in_ranges_from_the_fermi_level": {"−1.5 to 0 eV": 0.52, "−0.3 to 0 eV": 0.58, "0 to 0.3 eV": 0.47, "0 to 1.5 eV": 0.32}, "shares_at_the_fermi_level_percent": {"Sn 5p": 67, "Ca 3d": 18, "Sn 5s": 4, "the rest": 12}, "states_at_the_fermi_level_per_eV_per_atom_of_its_element": {"Ca 3d": 0.45, "Sn 5s": 0.047, "Sn 5p": 0.85}}, "ground_state": {"method": "r²SCAN", "program": "our DFT code", "energy_above_hull_meV_per_atom": 123, "magnetic_order": "none"}, "notes_on_the_results": {"notes": ["Within 1.5 eV of the Fermi level the density of states, per eV and atom and averaged over about 0.1 eV, is highest (0.59) at −0.15 eV. Within 1.5 eV of the Fermi level it is lowest (0.096) at +1.45 eV."]}, "run_times": {"this_property": ["Our DFT code, r²SCAN single point with density of states, 2 runs (18 atoms, 144 k-points, 968-point k-mesh for the density of states): 1.8 to 2.4 min each on 16 vCPUs (Intel Xeon).", "Of these, the runs added for the analysis of the shells (methods run: r²SCAN) used 38 vCPU-minutes.", "Of these, the runs added for the analysis of the Fermi level (methods run: r²SCAN) used 29 vCPU-minutes.", "A calculation may also rest on runs that weren't added for it."]}}